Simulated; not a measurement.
{"material": "amorphous Ge₃₄As₃₀Te₂₂Se₁₄", "nominal_atomic_percent": {"As": 30.0, "Ge": 34.0, "Se": 14.0, "Te": 22.0}, "how_its_cells_were_made": "A learned potential (a NEP) cooled 6 melts of about 100 atoms (starting temperature 1200 K) at 0.7 K/ps, under 0.3 GPa, and another, PET-MAD, annealed them. VASP, in r²SCAN+rVV10 without spin, then relaxed each glass's atoms and volume at 0 K. The melts were cooled under a load, which was chosen to bring six trial glasses near their measured densities. So fast a quench leaves more disorder than a real glass has, and the composition may really crystallise or unmix.", "cell": "Number 4 of 6. One cell's values scatter about the glass's.", "atoms_in_the_cell": {"As": 30, "Ge": 34, "Se": 14, "Te": 22}, "structure": {"method": "A learned potential's quench, last relaxed in r²SCAN+rVV10 by our DFT code.", "cubic_cell_side_angstrom": 14.054, "positions_angstrom": {"As": [[4.63, 7.1, 8.54], [10.62, 5.62, 3.3], [0.19, 9.23, 10.48], [7.89, 0.33, 5.58], [6.47, 8.98, 1.05], [1.14, 4.05, 7.48], [5.21, 12.43, 10.57], [2.11, 2.24, 11.17], [7.94, 6.89, 12.27], [0.1, 12.79, 9.18], [8.63, 11.93, 2.24], [6.97, 13.21, 7.6], [3.37, 10.25, 0.59], [5.46, 6.89, 1.75], [4.93, 10.36, 2.44], [4.92, 6.15, 13.55], [5.82, 9.25, 8.91], [3.85, 10.7, 8.56], [12.33, 1.18, 10.98], [13.66, 7.78, 1.94], [13.23, 0.97, 8.67], [2.94, 12.75, 11.46], [13.5, 13.1, 11.61], [0.5, 8.24, 8.27], [5.58, 1.1, 10.94], [1.33, 10.83, 1.99], [7.34, 5.2, 10.54], [11.74, 10.79, 1.03], [13.78, 9.62, 0.28], [5.75, 3.88, 13.97]], "Ge": [[9.2, 12.48, 4.61], [8.01, 1.03, 11.07], [3.47, 12.53, 13.86], [13.82, 3.23, 5.61], [5.62, 3.66, 11.51], [13.86, 3.55, 0.28], [13.87, 2.92, 11.87], [11.95, 10.25, 10.15], [9.82, 6.52, 5.48], [12.91, 2.26, 2.22], [2.26, 4.76, 3.07], [7.95, 5.1, 0.03], [3.3, 2.95, 6.12], [12.89, 7.33, 12.26], [8.6, 8.62, 4.82], [10.95, 3.19, 3.57], [2.87, 8.63, 7.67], [12.77, 11.44, 3.29], [5.86, 6.61, 6.47], [2.36, 5.93, 13.37], [11.07, 5.57, 9.45], [13.79, 10.0, 6.62], [6.44, 3.41, 5.01], [5.44, 0.97, 8.46], [10.4, 7.06, 11.44], [6.2, 12.45, 2.19], [8.43, 9.46, 2.46], [1.37, 2.04, 8.83], [8.9, 3.35, 11.0], [9.81, 1.44, 0.35], [2.71, 10.99, 4.38], [5.92, 13.77, 4.23], [2.48, 10.43, 10.62], [5.75, 8.68, 11.34]], "Se": [[5.31, 13.88, 0.47], [11.46, 13.16, 4.46], [11.47, 2.66, 5.84], [6.22, 8.45, 5.03], [2.15, 3.68, 0.65], [8.61, 13.95, 13.09], [11.4, 11.9, 11.74], [9.92, 8.99, 10.08], [4.6, 5.14, 5.01], [10.43, 3.26, 9.19], [1.02, 11.87, 5.95], [5.44, 3.18, 7.51], [9.94, 3.64, 13.23], [3.27, 8.43, 11.66]], "Te": [[8.1, 5.4, 7.06], [12.08, 11.67, 7.92], [12.45, 9.11, 4.56], [2.64, 8.41, 5.11], [4.82, 12.02, 5.79], [3.01, 0.27, 7.68], [13.58, 5.25, 10.53], [6.37, 11.02, 12.44], [8.77, 1.91, 2.7], [2.2, 7.29, 1.87], [1.37, 13.31, 1.19], [11.82, 6.71, 7.16], [9.04, 13.56, 9.27], [10.26, 8.61, 0.85], [4.63, 1.86, 3.61], [12.52, 5.8, 0.42], [0.73, 1.47, 3.87], [13.92, 5.4, 4.15], [3.24, 4.59, 10.75], [12.14, 0.33, 0.6], [9.08, 10.61, 6.45], [7.97, 5.69, 2.65]]}}, "density": {"method": "The volume that VASP's r²SCAN+rVV10 gave after the learned potential's quench.", "known_error": "It was about 4% under the measured density in 32 chalcogenide glasses and films.", "g_per_cm3": 5.16}, "thermal_conductivity": {"method": "Calculated by the harmonic theory of Allen and Feldman, in r²SCAN+rVV10 without spin, by our plane-wave PAW DFT code. That relaxed the cell's atoms again at its volume, to 0.003 eV/Å, and found its force constants by perturbation theory, at 300 eV and Γ. They were interpolated to 4×4×4 wavevectors. The long-ranged forces of the Born charges are left out in this cell, where the filled and empty levels at that k-point, which may be a defect's, lie within 0.5 eV, and the levels there are smeared by 0.05 eV. A mode's diffusivity sums its couplings to the others by the heat flux, and we gave that sum's delta function a Gaussian's standard deviation of 0.41 meV, which is four spacings of the lower half of the modes. The modes have Bose–Einstein statistics, and the structure is frozen at every temperature. Anharmonicity, the long free paths of sound waves, any electrons' heat and a film's interfaces are left out.", "known_error": "It usually reads low, and it failed its check on changes. For about 35 chalcogenide glasses and films at room temperature, it gave a median of about 0.75 of the measured value, and 0.6 to 1.15 for eight in ten. Most bulk selenides read about 0.7, as did Ge₂Sb₂Te₅, the best-measured film, while one laboratory's films and two Te-rich glasses mostly read high. It followed the changes among bulk Ge–Ga–Se glasses, but among like tellurides it did worse than assuming none. Other temperatures are unchecked, and many such glasses soften or crystallise below 600 K.", "at_300_k_w_per_m_k": 0.174, "along_x_y_and_z_at_300_k_w_per_m_k": [0.178, 0.158, 0.186], "by_temperature_w_per_m_k": {"100 K": 0.158, "150 K": 0.167, "200 K": 0.171, "250 K": 0.173, "300 K": 0.174, "400 K": 0.175, "500 K": 0.176, "600 K": 0.176}}, "run_times": ["r²SCAN+rVV10 relaxation, perturbation theory and Allen–Feldman sums in our DFT code (100 atoms): 806 s on 16 vCPUs (AMD EPYC)."]}